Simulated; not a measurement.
{"formula": "MgMnSnF6", "space_group": "P312", "property": "Mössbauer parameters", "of": {"nucleus": "119Sn"}, "method": {"name": "r²SCAN", "program": "dft", "known_error": "In our tests its isomer shifts missed 27 measured ones by 0.12 mm/s on average, and its splittings were typically a quarter off, and too large for tin(II)."}, "notes": ["Those differ slightly, which adds to the error of any difference between the runs, and can by itself fail a check.", "The parameters are for atoms at rest. Velocities are for the γ ray of 23.87 keV. They are calculated without the U, on the structure and in the magnetic order that r²SCAN+U gave. The splitting has the sign of eQVzz, for the excited level's tabulated quadrupole moment Q of −132 mb (Stone, IAEA, INDC(NDS)-0833, 2021).", "The hyperfine field rests on the calculated magnetic order, leaves out its orbital and dipolar parts, and isn't given as a value. At Sb in Pd₂MnSb it was 15% too large (Phys. Rev. C 13, OSTI 7362589).", "The isomer shift is against CaSnO₃ or SnO₂, from the density at the nucleus by a straight line that is fitted to the measured shifts of 27 sites. How well it ranks similar crystals hasn't been tested.", "Spin–orbit coupling is left out, which can move the gradients at and beside Sn. In our tests it moved some heavy elements' by next to nothing, and Bi's in Bi₂Se₃ by over half.", "The gradients are those of the magnetic state, whose order, uneven filling of the orbitals or slight distortion can give a site a gradient or an asymmetry that the structure's symmetry forbids.", "The remaining notes are on the crystal's structure and ground state.", "In our tests on five chlorides and bromides, the gap in r²SCAN with a U was up to 1.5 eV too narrow. We have tested no fluoride, whose gap may be several eV too narrow.", "r²SCAN+U can choose the wrong magnetic order, or give one to a crystal that really has none."], "caution": "The crystal's structure or ground state is in some doubt; see the notes after the results.", "structure": {"cell": {"a": 5.43, "c": 5.032}, "sites": [["Mg", "1a", 0, 0, 0], ["Mn", "1c", "1/3", "2/3", 0], ["Sn", "1f", "2/3", "1/3", 0.5], ["F", "6l", 0.0189, 0.3161, 0.7831]], "relaxed_in": "r²SCAN+U (U = 1.7 eV on Mn)", "starting_structure": "a calculated one from the Alexandria database"}, "values": {"sites": {"Sn": {"isomer_shift_mm_per_s": 4.62, "quadrupole_splitting_mm_per_s": 0.08, "Vzz_1e21_V_per_m2": -0.9, "asymmetry": 0, "Vzz_axis": "along c", "contact_hyperfine_field_T": null}}}, "ground_state": {"method": "r²SCAN+U", "program": "dft", "energy_above_hull_meV_per_atom": 69, "magnetic_order": "ferromagnetic", "kind_of_order_is_decided_in_this_method": false}, "notes_on_the_results": {"notes": ["At Sn the calculation gives a contact hyperfine field of −1.4 T, counted as positive along the crystal's net spin moment.", "By Löwdin's projections, Sn's valence shell holds 1.95 s and 0.86 p electrons, of which the p orbital along the axis of Vzz holds 0.30 electrons, and the two across it 0.28 each on average. These counts move charge from anions to cations, so they compare only between sites with like neighbours, and to about 0.03 electron. In our tests an imbalance of under 0.2 electron followed the gradient poorly. In a few test crystals an s electron was worth about +3.6 mm/s of shift, and a p electron −0.4.", "The remaining notes are on the crystal's structure and ground state.", "The magnetic order is undecided, since the lowest states are too close to rank with confidence.", "The gap depends on the order: in r²SCAN+U and on the same k-points, another state, with opposed spins and no net moment, has a gap that is 0.28 eV wider."]}, "run_times": {"this_property": ["r²SCAN single point, 2 runs (9 atoms, spin-polarised): 9 s (81 k-points) and 18 s (392 k-points) on 4 vCPUs (AMD EPYC).", "r²SCAN single point with electric field gradients (9 atoms, 392 k-points, spin-polarised): 42 s on 4 vCPUs (AMD EPYC).", "r²SCAN single point (9 atoms, 392 k-points, spin-polarised): 44 s on 4 vCPUs (AMD EPYC).", "Together these used 7.5 vCPU-minutes."]}}